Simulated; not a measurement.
{"formula": "GeTe", "space_group": "Fm-3m", "property": "the electronic and static permittivities, Born charges and optical vibrations at Γ", "method": {"name": "the dielectric response, starting from the crystal as relaxed in BLYP", "program": "our DFT code", "run_in": "BLYP", "as_run": ["Our DFT code calculated the response to a field and the vibrations at Γ by perturbation theory in BLYP, for the relaxed crystal."], "by_quantity": ["birefringence: BLYP, of the electrons alone, at long wavelengths; in size", "refractive index: BLYP, of the electrons alone, at long wavelengths"], "in_general": "Perturbation theory gives the electronic permittivity and, except in most magnets, the Born charges. Where it can't take the ground state's functional, another stands in. Harmonic vibrations give the ions' part. Against measurements, r²SCAN's electronic permittivity was typically 5% off (HSE06's 2%), at worst 31% high or 66% low, and the top frequency 3%. Across 120 crystals, r²SCAN's static permittivity was typically 4% off below 20, and 21% above. Our DFT code gives the electrons' response and force constants. A repeat uses VASP. Our own scripts take slopes where runs give only forces or Berry phases, impose symmetry and sum rules, find the modes, and apply Gonze and Lee's formulas.", "caveats": ["In our tests r²SCAN's ε∞ was 7% above measurement in GaAs, but 29% in Cu₂O, whose band edge has d states.", "At room temperature the crystal is rhombohedral, so a measurement may be of that form and not of this one."]}, "notes": ["Our DFT code calculated the response to a field and the vibrations at Γ by perturbation theory in BLYP, for the relaxed crystal."], "caution": "Some of these results are doubtful; see the notes after them.", "structure": {"cell": {"a": 6.203}, "sites": [["Ge", "4a", 0, 0, 0], ["Te", "4b", 0.5, 0.5, 0.5]], "relaxed_in": "BLYP", "starting_structure": "a calculated one from the Materials Project"}, "values": {"electronic_permittivity": 54.52, "static_permittivity": null, "refractive_index": 7.384, "birefringence": 0, "lowest_optical_vibration_at_Γ_in_cm⁻¹": -117, "highest_vibration_at_Γ_without_the_longitudinal_shift_in_cm⁻¹": -117, "highest_vibration_at_Γ_with_the_longitudinal_shift_in_cm⁻¹": 106}, "notes_on_the_results": {"notes": ["Electronic permittivity ε∞, with the ions held: 54.52. Well below the gap and above the vibrations, the mean gives a refractive index of 7.384. In BLYP, whose gaps are usually too narrow, the least direct gap is only 0.71 eV, so the index and the figures that follow from it may be too large. In our tests r²SCAN's ε∞ was 7% above measurement in GaAs, but 29% in Cu₂O, whose band edge has d states.", "Born charges in e, as means over directions: Ge +8.74, Te −8.74.", "The static permittivity is too unsure to count as a result. A vibration at Γ is imaginary, at 117i cm⁻¹, so in BLYP the crystal would distort, unless zero-point motion or heat holds it. The ions' response holds only at a minimum. Moving the atoms along the vibration at 117i cm⁻¹ would lower the space group to I4mm, R3m or Imm2, or further, depending on how its components are combined. From the electrons and the real vibrations alone, the static permittivity would be 54.5.", "Optical vibrations at Γ, without the longitudinal shift, in cm⁻¹: 117i* (×3). Those marked * are infrared-active. With the field that a long polar wave brings, the highest frequency in any direction is 106 cm⁻¹."], "on_the_method": {"caveats": ["In BLYP, whose gaps are usually too narrow, the least direct gap is only 0.71 eV, so the index and the figures that follow from it may be too large.", "The static permittivity is too unsure to count as a result. A vibration at Γ is imaginary, at 117i cm⁻¹, so in BLYP the crystal would distort, unless zero-point motion or heat holds it."]}}, "run_times": {"this_calculation": ["Our DFT code, BLYP DFPT Γ-point phonons, permittivity and Born charges with their ground state (2 atoms, 9×9×9 k-mesh, 12×12×12 non-uniform k-mesh for the field's response in a reduced basis): 33 s on 4 vCPUs (Intel Xeon)."]}}